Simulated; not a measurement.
{"formula": "NaNiIO6", "space_group": "P312", "property": "Raman spectrum", "method": {"name": "harmonic modes at Γ, from force constants, Born charges and Raman tensors by perturbation theory in r²SCAN, with Placzek's formula for a powder's areas at 532 nm and 300 K, off resonance", "program": "The DFT code, with our own scripts for the modes, their symmetries and their areas", "known_error": "In our tests on 40 insulators, half of 110 measured Raman lines were met within 1.4%, and nine in ten within 7%; the line of largest area was the one that is measured strongest in 8 of 10 crystals (whose spectra we took from memory), and no efficiency was set against a measured one."}, "notes": ["Strongest means of largest area. Widths aren't calculated, and a narrow line may stand taller.", "Only a few kinds of bond are examined in naming a mode's motion, so it may also stretch others.", "Stability away from Γ wasn't calculated.", "The values leave out spin–orbit coupling.", "The remaining notes are on the crystal's structure and ground state.", "The gap in r²SCAN is typically 20 to 30% too narrow, by our tests."], "caution": "Some of these results are doubtful; see the notes after them.", "structure": {"cell": {"a": 4.935, "c": 5.189}, "sites": [["Na", "1a", 0, 0, 0], ["Ni", "1d", "1/3", "2/3", 0.5], ["I", "1f", "2/3", "1/3", 0.5], ["O", "6l", 0.003, 0.3737, 0.7019]], "relaxed_in": "r²SCAN", "starting_structure": "a calculated one from the Materials Project"}, "values": {"lines_allowed_by_symmetry": 11, "strongest_line_cm-1": 603, "strongest_line_percent_of_area": 39, "strongest_line_efficiency_1e-9_per_cm_per_sr": 1900, "total_efficiency_1e-9_per_cm_per_sr": 4700, "lines": [{"frequency_cm-1": 163, "symmetry": "E", "area_percent_of_strongest": "<1", "kinetic_energy_and_motion": "Na 92%"}, {"frequency_cm-1": 247, "symmetry": "E", "area_percent_of_strongest": 5, "kinetic_energy_and_motion": "O 99%"}, {"frequency_cm-1": 348, "symmetry": "A1", "area_percent_of_strongest": 8, "kinetic_energy_and_motion": "O 100%"}, {"frequency_cm-1": 349, "symmetry": "E", "area_percent_of_strongest": 1, "kinetic_energy_and_motion": "O 76%, I 23%"}, {"frequency_cm-1": 392, "symmetry": "E", "area_percent_of_strongest": 26, "kinetic_energy_and_motion": "Ni 43%, O 37%, I 20%"}, {"frequency_cm-1": 524, "symmetry": "E", "area_percent_of_strongest": 9, "kinetic_energy_and_motion": "O 75%, Ni 24%; stretches Ni–O"}, {"frequency_cm-1": 539, "symmetry": "E", "area_percent_of_strongest": 72, "kinetic_energy_and_motion": "O 91%; stretches Ni–O"}, {"frequency_cm-1": 603, "symmetry": "A1", "area_percent_of_strongest": 100, "kinetic_energy_and_motion": "O 100%; stretches Ni–O"}, {"frequency_cm-1": 634, "symmetry": "E", "area_percent_of_strongest": 13, "kinetic_energy_and_motion": "O 95%; stretches I–O"}, {"frequency_cm-1": 692, "symmetry": "A1", "area_percent_of_strongest": 18, "kinetic_energy_and_motion": "O 100%; stretches I–O"}, {"frequency_cm-1": 715, "symmetry": "E", "area_percent_of_strongest": "<1", "kinetic_energy_and_motion": "O 93%; stretches I–O"}], "optical_modes_by_where_symmetry_allows_them": {"Raman": "3A1", "infrared": "5A2", "Raman and infrared": "8E"}, "mean_electronic_permittivity": 4.84}, "ground_state": {"method": "r²SCAN", "program": "dft", "energy_above_hull_meV_per_atom": 0, "magnetic_order": "none"}, "notes_on_the_results": {"notes": ["The line at 539 cm⁻¹ is 72% as strong as the strongest, so the calculation's error could make them change places.", "In the vibration at 603 cm⁻¹, with the largest move of an atom taken as 0.1 Å, the first-order changes of length include +0.10 Å for Ni–O (1.87 Å long), −0.04 Å for I–O (1.89 Å long) and −0.04 Å for Na–O (2.40 Å long).", "With a least direct gap of only 1.84 eV in r²SCAN, the Raman strengths are rough, and in our test a gap of 1.2 eV gave ZnO the wrong strongest line. They grow fast as a gap narrows, so any error in the gap shows in them, and a laser of 2.33 eV that is near the real gap, or above it, gives other strengths, by resonance.", "Polar modes are given at their transverse frequencies, with only the Raman area that is scattered within about 15 cm⁻¹ of those. Their longitudinal and oblique waves scatter at other frequencies, up to 729 cm⁻¹, and are left out of the lines, the total and the shares."]}, "run_times": {"this_property": ["r²SCAN DFPT Γ-point phonons, permittivity and Born charges with their ground state (9 atoms, 150 k-points, further k-points of its own for the field's response): 19 s on 16 vCPUs (AMD EPYC).", "r²SCAN DFPT Raman tensors and χ⁽²⁾ with their ground state (9 atoms, 5×5×5 k-mesh, further k-points of its own for the field's response): 21 s on 16 vCPUs (AMD EPYC).", "Together these used 11 vCPU-minutes."]}}